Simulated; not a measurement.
{"formula": "FeF6", "space_group": "C2/c", "property": "refractive index and optical absorption", "method": {"name": "r²SCAN+U+rVV10 by independent particles, moved to HSE06's gap, without excitons, local fields, phonons or spin–orbit coupling", "program": "dft", "known_error": "We have no test on magnets, and in our tests on 54 other crystals with direct gaps over 1.2 eV, it missed the refractive index measured below the gap by 3% on average."}, "notes": ["The onsets share the error of HSE06's gap. In our tests on 44 magnetic insulators of 3d metals, HSE06 missed the measured gap, mostly an edge of absorption, by 0.7 eV on average, and was usually too wide.", "The remaining notes are on the crystal's structure and ground state.", "In our tests on five chlorides and bromides, the gap in r²SCAN with a U was up to 1.5 eV too narrow. We have tested no fluoride, whose gap may be several eV too narrow.", "r²SCAN+U+rVV10 can choose the wrong magnetic order, or give one to a crystal that really has none."], "caution": "Some of these results are doubtful; see the notes after them.", "values": {"refractive_index_at_long_wavelengths": 1.64, "electronic_permittivity": 2.68, "refractive_index_at_589_nm": 1.69, "refractive_index_at_589_nm_by_polarisation": {"along b": 1.57, "at 5° from a": 1.58, "nearly perpendicular to the ab plane": 1.9}, "birefringence_at_long_wavelengths": 0.296, "birefringence_at_589_nm": 0.332, "abbe_number": 12, "onset_of_direct_absorption_at_1_per_μm_eV": 2.98, "onset_above_band_gap_eV": 0.05, "onset_of_direct_absorption_at_10_per_μm_eV": 3.38, "direct_absorption_at_589_nm_per_μm": 0, "efficiency_of_an_ideal_solar_cell_0.5_μm_thick_by_direct_absorption_percent": 4.0}, "structure": {"cell": {"a": 2.997, "b": 9.318, "c": 13.974, "beta": 102.87}, "sites": [["Fe", "4c", 0.25, 0.25, 0], ["F", "8f", 0.0478, 0.0457, 0.7033], ["F", "8f", 0.2382, 0.372, 0.4635], ["F", "8f", 0.1286, 0.3248, 0.8855]], "relaxed_in": "r²SCAN+U+rVV10 (U = 2.5 eV on Fe)", "starting_structure": "a calculated one from the Materials Project"}, "ground_state": {"method": "r²SCAN+U+rVV10", "program": "dft", "energy_above_hull_meV_per_atom": 59, "magnetic_order": "ferromagnetic", "kind_of_order_is_decided_in_this_method": false}, "notes_on_the_results": {"notes": ["Every transition is moved up by 1.73 eV, which makes the least direct gap 2.97 eV, as in HSE06. The band gap in HSE06 is 2.93 eV, and without a phonon or the flip of a spin nothing is absorbed between the two.", "The transition across r²SCAN+U+rVV10's least direct gap, at Γ, is weak: its Kane energy 2|p|²/m is 0.06 eV, as a mean over polarisations. That is summed over the 2 transitions within about 0.03 eV of the lowest. The first transition at that point whose mean Kane energy is 1 eV or more lies 2.60 eV higher.", "Some polarisation reaches 1 per μm at 2.97 eV, and at 3.17 eV all of them do, a spread of 0.20 eV. The first polarisation lies at 4° from c and the last nearly perpendicular to the bc plane, 88° apart.", "Up to 10 eV, the mean ε₂, smoothed, has 5 peaks, of which the lowest in energy and the most prominent are 0.83 at 3.3 eV, 1.7 at 5.0 eV, 5.1 at 5.9 eV and 2.6 at 8.7 eV.", "Sunlight (AM1.5G) offers 2.3 mA/cm² above the band gap of 2.93 eV, of which a film 500 nm thick on a mirror, with no reflection at its front, absorbs 1.7. With only the radiative loss of a perfect absorber with that gap, a film's efficiency would be 4.0%. That is as uncertain as the absorption near the edge.", "The shift exceeds the gap that it corrects, so the strength of the absorption near the edge is uncertain. Where that absorption is strong, the index is uncertain too, even at long wavelengths. In a magnet one shift for all transitions is crude, and those within an ion's own shell, which colour many such crystals, are missing. Local fields would lower the index and the absorption most for light polarised perpendicular to its chains.", "The remaining notes are on the crystal's structure and ground state.", "The magnetic order is undecided, since the lowest states are too close to rank with confidence."]}, "run_times": {"this_property": ["HSE06 single point with band energies (14 atoms, 45 k-points, bands at 6 k-points, spin-polarised): 27 s on 16 vCPUs (AMD EPYC).", "r²SCAN+U+rVV10 single point with independent-particle optics, 2 runs (14 atoms, 216 k-points, spin-polarised): 37 s (1 k-point for the optics, 29 empty bands) and 4.2 min (52 empty bands) on 16 vCPUs (AMD EPYC).", "Together these used 84 vCPU-minutes."]}}